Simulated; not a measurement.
{"formula": "Fe2Si3", "space_group": "Pbcn", "property": "magnetic ground state among collinear orders", "method": {"name": "r²SCAN", "program": "dft", "known_error": "On insulators without a U in our tests, it told rightly whether a magnet has a net moment or is an antiferromagnet in 124 of 135, missed measured ordered moments by 0.4 μB on average, and gave an order to 9 of 22 that really have none. Its competing phases and elements may have used any of our builds. Put on one zero, their energies agreed within 0.13 meV per atom in nine of ten, but about one magnetic run in fifty ended in another state."}, "notes": ["r²SCAN puts the magnetic metals Cr, Fe and Co too low in energy beside many of their compounds, so one that has been made can seem unstable, most of all where that element is among its competing phases.", "In an intermetallic compound, boride, carbide or silicide of a transition metal, the gap in r²SCAN can be too wide as well as too narrow."], "values": {"magnetic_order": "none", "kind_of_order_is_decided_in_this_method": true, "net_moment_μB_per_formula_unit": 0.0}, "structure": {"cell": {"a": 10.486, "b": 8.486, "c": 5.245}, "sites": [["Fe", "4c", 0, 0.0388, 0.25], ["Fe", "4c", 0, 0.5765, 0.25], ["Fe", "8d", 0.2458, 0.1883, 0.2332], ["Si", "8d", 0.0748, 0.2083, 0.9448], ["Si", "8d", 0.1295, 0.3929, 0.397], ["Si", "8d", 0.1783, 0.0631, 0.5803]], "relaxed_in": "r²SCAN", "starting_structure": "a guess, made by putting other elements into another crystal's structure, and relaxing or resizing it with learned potentials"}, "ground_state": {"method": "r²SCAN", "program": "dft", "energy_above_hull_meV_per_atom": 80}, "notes_on_the_results": {"notes": ["No moments survive from a start with parallel spins."]}}